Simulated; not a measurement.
{"formula": "CaYAgSe3", "space_group": "P2_1/m", "property": "phonon spectrum", "method": {"name": "harmonic phonons by finite displacements in r²SCAN", "program": "The DFT code for the forces and phonopy 4.13 for the interpolation, with our own scripts for the force constants and sums", "known_error": "In our tests of r²SCAN on insulators without moments, the highest optical frequency at Γ, without any longitudinal shift, was typically 1.3% from the measured one (91 crystals) and the entropy at 298 K 1.2% (62), with nine in ten within about 6 and 4%, but one soft polar mode was 30% too low."}, "notes": ["The force constants are from frozen waves at 8 distinct wavevectors, on a superlattice that is at least 8 Å across.", "The LO–TO splitting is from Born charges and ε∞ found by perturbation theory with r²SCAN.", "The optical frequencies at Γ are without the shift of the longitudinal modes.", "On a superlattice under 10 Å across the displacements may be off by 5% or more, since it has few of the long waves on which they rest.", "The sums over the modes are given whether or not the crystal survives to each temperature, and leave out anharmonicity and thermal expansion.", "An instability between the calculated wavevectors could be missed, as could a weak one to a uniform strain.", "The Debye temperature is that of a Debye spectrum with the same mean frequency, and can lie far from the usual one, which rests on the sound waves.", "The dispersion's lines are in the reciprocal axes of the conventional cell, and run from Γ up to the wave that doubles the primitive cell. A point with * is interpolated, which is least sure for the lowest branches, and can make a real mode imaginary. At ζ = 0 the longitudinal modes have their shift for that direction. On a superlattice under 10 Å across, a low mode with * can be off by half or more, as one was in our test of HfVGe.", "Wavevectors q are in the reciprocal axes of the conventional cell.", "The remaining notes are on the crystal's structure and ground state.", "r²SCAN puts Cu's and Ag's filled d levels too high, so such a compound's gap is typically 0.6 to 1.1 eV too narrow, and can close."], "caution": "The crystal's structure or ground state is in some doubt; see the notes after the results.", "values": {"has_imaginary_modes": false, "highest_frequency_cm-1": 233, "optical_frequencies_at_gamma_cm-1": [50, 53, 53, 60, 69, 78, 86, 93, 106, 110, 115, 119, 122, 123, 124, 126, 130, 135, 144, 150, 152, 154, 155, 156, 159, 162, 162, 168, 179, 180, 189, 209, 211], "highest_longitudinal_frequency_at_gamma_cm-1": 233, "frequencies_at_zone_boundary_cm-1": {"q = (1/2, 0, 1/2)": [19, 36, 44, 49, 60, 72, 73, 76, 85, 85, 97, 102, 103, 109, 114, 120, 123, 130, 132, 137, 139, 140, 141, 145, 150, 154, 155, 158, 161, 166, 176, 176, 195, 210, 220, 230], "q = (0, 0, 1/2)": [34, 35, 36, 37, 54, 54, 63, 70, 75, 87, 87, 105, 114, 115, 115, 122, 123, 125, 130, 137, 138, 147, 150, 150, 152, 152, 159, 161, 161, 169, 172, 183, 202, 207, 212, 213], "q = (1/2, 0, 0)": [36, 38, 42, 45, 54, 66, 75, 78, 80, 87, 92, 96, 104, 110, 117, 118, 122, 125, 131, 135, 138, 142, 146, 153, 154, 154, 157, 157, 165, 167, 168, 176, 196, 202, 216, 231], "q = (0, 1/2, 0)": [43, 43, 57, 57, 80, 80, 89, 89, 91, 91, 99, 99, 115, 115, 126, 126, 128, 128, 136, 136, 150, 150, 159, 159, 164, 164, 166, 166, 169, 169, 173, 173, 180, 180, 212, 212], "q = (0, 1/2, 1/2)": [44, 44, 57, 57, 84, 84, 87, 87, 92, 92, 103, 103, 113, 113, 124, 124, 129, 129, 133, 133, 146, 146, 158, 158, 163, 163, 166, 166, 172, 172, 175, 175, 179, 179, 214, 214], "q = (1/2, 1/2, 0)": [44, 44, 57, 57, 80, 80, 87, 87, 88, 88, 105, 105, 119, 119, 128, 128, 134, 134, 140, 140, 146, 146, 158, 158, 162, 162, 166, 166, 173, 173, 175, 175, 183, 183, 194, 194], "q = (1/2, 1/2, 1/2)": [45, 45, 56, 56, 80, 80, 90, 90, 95, 95, 102, 102, 120, 120, 121, 121, 135, 135, 138, 138, 149, 149, 158, 158, 164, 164, 166, 166, 168, 168, 174, 174, 187, 187, 195, 195]}, "dispersion_cm-1": {"(ζ, 0, 0)": {"ζ = 0": [0, 0, 0, 50, 53, 53, 60, 69, 78, 86, 93, 106, 110, 115, 119, 122, 124, 126, 130, 131, 135, 144, 152, 153, 154, 156, 157, 162, 162, 167, 176, 179, 189, 208, 209, 227], "ζ = 1/4*": [22, 25, 31, 49, 53, 58, 70, 72, 78, 86, 92, 104, 109, 111, 111, 120, 122, 128, 134, 134, 138, 139, 151, 153, 153, 155, 158, 161, 162, 167, 171, 179, 190, 205, 215, 229], "ζ = 1/2": [36, 38, 42, 45, 54, 66, 75, 78, 80, 87, 92, 96, 104, 110, 117, 118, 122, 125, 131, 135, 138, 142, 146, 153, 154, 154, 157, 157, 165, 167, 168, 176, 196, 202, 216, 231]}, "(0, ζ, 0)": {"ζ = 0": [0, 0, 0, 50, 53, 53, 60, 69, 78, 86, 93, 106, 110, 116, 119, 122, 123, 126, 127, 131, 135, 144, 150, 152, 153, 155, 159, 162, 162, 167, 179, 180, 189, 209, 211, 233], "ζ = 1/4*": [38, 44, 48, 55, 65, 67, 72, 91, 92, 97, 98, 109, 114, 117, 119, 126, 129, 131, 134, 134, 145, 148, 149, 151, 156, 157, 160, 160, 170, 171, 174, 180, 186, 186, 191, 230], "ζ = 1/2": [43, 43, 57, 57, 80, 80, 89, 89, 91, 91, 99, 99, 115, 115, 126, 126, 128, 128, 136, 136, 150, 150, 159, 159, 164, 164, 166, 166, 169, 169, 173, 173, 180, 180, 212, 212]}, "(0, 0, ζ)": {"ζ = 0": [0, 0, 0, 50, 53, 53, 60, 69, 78, 86, 93, 109, 110, 115, 119, 122, 124, 126, 131, 135, 144, 144, 151, 152, 153, 156, 156, 162, 162, 166, 179, 179, 189, 209, 209, 222], "ζ = 1/4*": [18, 20, 33, 45, 48, 56, 60, 70, 79, 87, 91, 107, 110, 115, 120, 120, 123, 126, 130, 134, 144, 146, 148, 151, 153, 153, 157, 161, 162, 169, 175, 182, 195, 208, 210, 219], "ζ = 1/2": [34, 35, 36, 37, 54, 54, 63, 70, 75, 87, 87, 105, 114, 115, 115, 122, 123, 125, 130, 137, 138, 147, 150, 150, 152, 152, 159, 161, 161, 169, 172, 183, 202, 207, 212, 213]}}, "density_of_states": {"bin_width_cm-1": 20, "percent_of_modes": [0, 2, 10, 6, 11, 11, 14, 17, 17, 6, 4, 1]}, "mean_frequency_cm-1": 127, "mean_frequency_by_element_cm-1": {"Ag": 94, "Ca": 135, "Y": 140, "Se": 132}, "debye_temperature_of_the_mean_frequency_K": 244, "widest_gap_cm-1": 0, "zero_point_energy_meV_per_atom": 23.7, "vibrational_free_energy_meV_per_atom": {"50 K": 23, "100 K": 17, "200 K": -7, "298 K": -43, "600 K": -197, "1000 K": -462}, "vibrational_entropy_J_per_K_mol_atoms": {"50 K": 5.5, "100 K": 15.6, "200 K": 30.3, "298 K": 39.8, "600 K": 56.9, "1000 K": 69.6}, "isochoric_heat_capacity_J_per_K_mol_atoms": {"50 K": 10.0, "100 K": 18.7, "200 K": 23.1, "298 K": 24.1, "600 K": 24.7, "1000 K": 24.9}, "isochoric_specific_heat_at_298_K_J_per_g_K": 0.305, "mean_on_site_force_constant_N_per_m": {"Ag": 72, "Ca": 47, "Y": 116, "Se": 89}, "rms_displacement_along_one_axis_at_298_K_Å": {"Ag": 0.136, "Ca": 0.125, "Y": 0.094, "Se": 0.102}, "rms_displacement_along_one_axis_at_0_K_Å": {"Ag": 0.048, "Ca": 0.059, "Y": 0.041, "Se": 0.044}, "rms_displacement_by_axis_at_298_K_Å": {"Ag": {"a": 0.159, "b": 0.125, "c": 0.125}, "Ca": {"a": 0.113, "b": 0.106, "c": 0.145}, "Y": {"a": 0.095, "b": 0.085, "c": 0.101}, "Se": {"a": 0.103, "b": 0.097, "c": 0.102}}}, "structure": {"cell": {"a": 8.201, "b": 4.078, "c": 9.202, "beta": 103.26}, "sites": [["Ag", "2e", 0.0927, 0.25, 0.0823], ["Ca", "2e", 0.1974, 0.25, 0.7452], ["Y", "2e", 0.6759, 0.25, 0.6703], ["Se", "2e", 0.0877, 0.25, 0.3667], ["Se", "2e", 0.5743, 0.25, 0.3467], ["Se", "2e", 0.7312, 0.25, 0.9915]], "relaxed_in": "r²SCAN", "starting_structure": "a calculated one from the Open Quantum Materials Database"}, "ground_state": {"method": "r²SCAN", "program": "dft", "energy_above_hull_meV_per_atom": 39, "magnetic_order": "none"}, "notes_on_the_results": {"notes": ["The zone's boundary is listed only where a wave doubles the cell. The softest mode there has 47% of its kinetic energy on Se, 30% on Ag and 17% on Y.", "The spectrum has no gap wider than 6 cm⁻¹.", "The remaining notes are on the crystal's structure and ground state.", "The crystal's relaxation moved far from the starting structure."]}, "run_times": {"this_property": ["r²SCAN single point (12 atoms, 96 k-points): 35 s on 4 vCPUs (Intel Xeon).", "r²SCAN single point, 96 runs: from 10 s (12 atoms, 96 k-points) to 1.8 min (24 atoms, 48 k-points) on 16 vCPUs, summing to 55 min.", "r²SCAN DFPT permittivity and Born charges with their ground state (12 atoms, 80 k-points, further k-points of its own for the field's response): 2.3 min on 16 vCPUs (Intel Xeon).", "phonopy, phonon spectrum and thermal properties from given force constants (12 atoms): 8 s on 4 vCPUs (AMD EPYC).", "phonopy, phonon density of states from given force constants (12 atoms): 5 s on 4 vCPUs (AMD EPYC).", "phonopy, phonon dispersion from given force constants (12 atoms): 4 s on 4 vCPUs (AMD EPYC).", "Together these used 15 vCPU-hours."]}}